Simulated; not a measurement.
{"formula": "Ba2Cu2TeSF2", "space_group": "P4mm", "property": "refractive index and optical absorption", "method": {"name": "r²SCAN by independent particles, moved to HSE06's gap, without excitons, local fields, phonons or spin–orbit coupling", "program": "dft", "known_error": "In our tests on 54 crystals with direct gaps over 1.2 eV, it missed the refractive index measured below the gap by 3% on average, while Abbe numbers were about a quarter too high, and absorption near the edge was often only half the measured."}, "notes": ["If p, d or f levels of Te form a band edge, spin–orbit coupling mixes them, which can brighten a weak or forbidden transition, though not one that parity forbids, and can shrink the spread between polarisations.", "The onsets share the error of HSE06's gap. In our tests on 80 compounds of Cu or Ag, HSE06 missed the measured gap by 0.35 eV on average, and was usually too narrow.", "The remaining notes are on the crystal's structure and ground state.", "r²SCAN puts Cu's and Ag's filled d levels too high, so such a compound's gap is typically 0.6 to 1.1 eV too narrow, and can close."], "caution": "Some of these results are doubtful; see the notes after them.", "values": {"refractive_index_at_long_wavelengths": 2.35, "electronic_permittivity": 5.51, "refractive_index_at_589_nm": 2.51, "refractive_index_at_589_nm_by_polarisation": {"across c": 2.57, "along c": 2.38}, "birefringence_at_long_wavelengths": 0.129, "birefringence_at_589_nm": 0.198, "abbe_number": null, "onset_of_direct_absorption_at_1_per_μm_eV": 2.69, "onset_above_band_gap_eV": 0.38, "onset_of_direct_absorption_at_10_per_μm_eV": 3.27, "direct_absorption_at_589_nm_per_μm": 0, "efficiency_of_an_ideal_solar_cell_0.5_μm_thick_by_direct_absorption_percent": 9.4}, "structure": {"cell": {"a": 4.242, "c": 9.36}, "sites": [["Ba", "1a", 0, 0, 0], ["Ba", "1b", 0.5, 0.5, 0.3331], ["Cu", "2c", 0.5, 0, 0.7016], ["Te", "1a", 0, 0, 0.5314], ["S", "1b", 0.5, 0.5, 0.8347], ["F", "2c", 0.5, 0, 0.1684]], "relaxed_in": "r²SCAN", "starting_structure": "a calculated one from the Open Quantum Materials Database"}, "ground_state": {"method": "r²SCAN", "program": "dft", "energy_above_hull_meV_per_atom": 20, "magnetic_order": "none"}, "notes_on_the_results": {"notes": ["Every transition is moved up by 0.76 eV, which makes the least direct gap 2.31 eV, as in HSE06. That is also its band gap.", "The transition across r²SCAN's least direct gap, at Γ, is weak: its Kane energy 2|p|²/m is 0.05 eV, as a mean over polarisations (0.07 across c and 0.00 along c). That is summed over the 2 transitions within about 0.03 eV of the lowest. The first transition at that point whose mean Kane energy is 1 eV or more lies 0.96 eV higher.", "Direct absorption that is under 1 per μm, but can still matter in a thick piece, begins at the least direct gap of 2.31 eV.", "Some polarisation reaches 1 per μm at 2.65 eV, and at 3.25 eV all of them do, a spread of 0.60 eV. By axis, it is first reached at 2.65 eV across c and 3.25 eV along c.", "Up to 9 eV, the mean ε₂, smoothed by 0.1 eV, has peaks of 6.7 at 4.3 eV, 7.2 at 5.3 eV, 9.1 at 7.2 eV and 5.7 at 8.2 eV.", "The mean index rises by 0.1642 from 656 to 486 nm, for an Abbe number of 9.2, which doesn't count, since the crystal absorbs at or near those wavelengths.", "Sunlight (AM1.5G) offers 8.9 mA/cm² above the band gap of 2.31 eV, of which a film 500 nm thick on a mirror, with no reflection at its front, absorbs 5.1. With only the radiative loss of a perfect absorber with that gap, a film's efficiency would be 9.4%.", "Spin–orbit coupling, which is left out, narrows the least direct gap by 0.16 eV, and may move the onsets by as much."]}, "run_times": {"this_property": ["HSE06 single point with band energies (8 atoms, 64 k-points, bands at 1 k-point): 14 s on 16 vCPUs (AMD EPYC).", "r²SCAN single point with independent-particle optics (8 atoms, 100 k-points, 50-point k-mesh for the optics, 90 bands, k·p interpolation between the k-points): 47 s on 4 vCPUs (AMD EPYC).", "r²SCAN single point with independent-particle optics (8 atoms, 100 k-points, 1 k-point for the optics, 24 empty bands): 15 s on 4 vCPUs (AMD EPYC).", "Together these used 7.9 vCPU-minutes."]}}